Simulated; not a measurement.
{"property": "formation energy and charge levels of a defect in a 2D semiconductor or insulator", "host": "monolayer WSe₂ (2H) under 4% biaxial tension", "formula": "WSe2", "defect": "B on a site of Se", "symbol": "B_Se", "series": ["Atoms on a site of Se, in monolayer WSe₂ under 4% biaxial tension, with what is put in changing", "B_Se in monolayer WSe₂, with the biaxial strain changing"], "method": "Plane-wave PAW DFT in our DFT code, on a free-standing monolayer that repeats only in its plane, with no symmetry and no vibrations. r²SCAN+rVV10 made 65 rough relaxations in a cell of 48 sites at one k-point, from different sites, remade bonds, random moves and net spins, and from the lowest neutral shapes among 120 relaxations in a learned potential. The search had no starts from the learned potential PET-MAD. In 3,051 other cases its starts gave a neutral form over 0.1 eV (4% of a typical gap) below the other first starts' in 1.0%, and such a form of another defect in 2.4%. That test covered only neutral states. r²SCAN+rVV10 relaxed the lowest few at each charge in the main cell of 108 sites at Γ, and HSE06, which has no dispersion here, relaxed the lowest few of those, and each charge's shape at the next. r²SCAN+rVV10 also tried HSE06's lowest. rev-vdW-DF2 relaxed only r²SCAN+rVV10's lowest, or failing that HSE06's. Each of these three functionals has its own lattice, which is strained and held. Forces were brought under 0.025 eV/Å. The charges from −2 to +2 were tried. The screened hybrid is a single point on HSE06's structure. It is r²SCAN with a share of exact exchange that follows the sheet's calculated screening, from 6% at short range to 100% at long range. Spin–orbit coupling is only in the values that name it, which are single points with any moment along the normal. Each listed charge's lowest state in the main cell was tested by our DFT code's search for lower electronic states. A charged cell is corrected to a lone defect by our own form of the dielectric-slab correction (after Komsa and others, Phys. Rev. X 4, 031044), with r²SCAN+rVV10's static polarisabilities and the far atoms' potentials.", "lab_check_and_known_error": "This kind missed its lab check for levels, sites and ionisation energies, and passed it for the type of doping. The levels were measured by tunnelling in Mo and W dichalcogenides on substrates, while these sheets are free, and are themselves uncertain by 0.1 to 0.35 eV. With spin–orbit shifts added, HSE06's one-electron levels missed 21 measured depths by 0.30 eV on average (14% of the gap, against a mark of 10%), mostly by being shallower, and ordered 87% of clearly different pairs rightly. Its charge transition levels missed 12 by 0.29 eV (15%), the screened hybrid's by 0.27 (14%), and both ordered only 55% rightly. HSE06 had the measured type of doping in 24 of 26 cases, and the site, shape or spin in 10 of 14, some of them measured on thicker crystals, and two hosts' ionisation energies missed by 3% on average. Before doubtful measurements were set aside those were 25 of 29, 10 of 15 and, for three hosts, 6%. No formation energy was checked against a measurement. In r²SCAN+rVV10, and mostly in Mo and W dichalcogenides, a cell about twice as large moved formation energies and levels by 0.02 eV on average (under 1% of the mean energy or gap), though a shallow carrier's can move by 0.2. In that functional VASP repeated 49 formation energies to 0.02 eV on average (0.7% of their mean size), and 99 levels to under 0.01 eV (0.3% of the gap). In 59 cases from across this kind, a search with three times the starts found an HSE06 state that was over 0.1 eV lower (4% of a typical gap) at 10 of 195 charges, by up to 0.85 eV, though at none in a Mo or W dichalcogenide.", "definitions": "A defect counts as named while its guests stay near their sites and no other atom leaves its own by most of a bond. Other defects of the same atoms, such as swaps, weren't searched in full. Charge transition levels are thermodynamic, between the lowest shapes and spins found at each charge, and include the weakly screened energy of charging a sheet in vacuum. Of the band gaps, only the screened hybrid's and G₀W₀'s have that energy too, so a level just beyond another method's edge (a negative depth) can be inside a free sheet's gap. The screened hybrid's depths can be a few tenths of an eV too large, as its gap is mostly wider than G₀W₀'s and lacks spin–orbit coupling. A substrate or a dielectric would narrow the gap, and make donors and acceptors shallower. A carrier spreads over the cell if its mean weight on the outer half of the atoms is over 60% of that on all. A charge that is only such a carrier isn't counted, and a method that doesn't hold a charge has no value for its levels. A defect that is positive at mid-gap acts as a donor, and one that is negative as an acceptor, while a neutral one may still be a deep trap. There two charges are given where a level lies within 0.1 eV, and a neutral defect's spread carrier counts as given up. The screening length is 2π times the in-plane polarisability. One-electron levels are Kohn–Sham eigenvalues above that method's valence band, aligned by the far atoms with no charge correction. They're among the ten bands on either side of the last filled one, less those that spread over the cell. Without spin or spin–orbit coupling each holds two electrons. HSE06's solid reservoirs have r²SCAN+rVV10's cells, which are scaled to its own minimum unless they hold layers, chains or molecules. In a limit that is rich in one of the host's elements, the monolayer sets the other's, and no further compound is considered. A method in which the monolayer is unstable against its elements has no such limits. Heights count from the bent sheet, and nearest atoms are in Å from the defect's middle, with z along the normal. Moments are Hirshfeld's. A small v is a vacancy.", "notes": ["At the charge +2, r²SCAN+rVV10 didn't hold a further hole at the defect.", "At the charge -2, r²SCAN+rVV10 didn't hold a further electron at the defect.", "In the screened hybrid the charge +1 is stable over less than 0.15 eV, which is within the method's error."], "host_values": {"lattice_constants_Å": {"HSE06": [3.419], "r²SCAN+rVV10": [3.431], "rev-vdW-DF2": [3.437]}, "bonds_in_HSE06_Å": {"W–Se": [2.55]}, "band_gap_eV": {"HSE06": 1.49, "screened hybrid": 1.95, "r²SCAN+rVV10": 1.12, "rev-vdW-DF2": 1.09, "r²SCAN+rVV10 with spin–orbit coupling": 0.96}, "valence_band_from_the_vacuum_eV": {"HSE06": -5.59, "screened hybrid": -5.85, "r²SCAN+rVV10": -5.4, "rev-vdW-DF2": -5.42, "r²SCAN+rVV10 with spin–orbit coupling": -5.26}, "static_screening_length_in_r²SCAN+rVV10_Å": 47.7, "formation_energy_eV_per_formula_unit": {"HSE06": -1.8, "r²SCAN+rVV10": -1.48, "rev-vdW-DF2": -1.35}}, "formation_energy_when_neutral_eV": {"from α-B and solid Se (P3_121)": {"HSE06": 3.47, "r²SCAN+rVV10": 3.36, "rev-vdW-DF2": 3.25}, "on the two limits": "They are lower bounds, since a guest's own compounds with the host's elements may form first, which can raise them by several eV.", "W-rich, with B from α-B": {"HSE06": 2.57, "r²SCAN+rVV10": 2.62, "rev-vdW-DF2": 2.57}, "Se-rich, with B from α-B": {"HSE06": 3.47, "r²SCAN+rVV10": 3.36, "rev-vdW-DF2": 3.25}}, "charge_with_the_Fermi_level_at_mid_gap": {"HSE06": "0 or -1", "screened hybrid": "0 or -1", "r²SCAN+rVV10": "0 or -1", "rev-vdW-DF2": "0 or -1"}, "charges_stable_within_the_gap": {"HSE06": [0, -1], "screened hybrid": [1, 0, -1]}, "charge_transition_levels": [{"transition": "(+1/0)", "from_the_vacuum_eV": {"HSE06": -5.74, "screened hybrid": -5.74, "r²SCAN+rVV10": -5.69, "rev-vdW-DF2": -5.65, "r²SCAN+rVV10 with spin–orbit coupling": -5.58}, "above_the_valence_band_eV": {"HSE06": -0.15, "screened hybrid": 0.11, "r²SCAN+rVV10": -0.29, "rev-vdW-DF2": -0.23, "r²SCAN+rVV10 with spin–orbit coupling": -0.32}, "below_the_conduction_band_eV": {"HSE06": 1.64, "screened hybrid": 1.85, "r²SCAN+rVV10": 1.41, "rev-vdW-DF2": 1.32, "r²SCAN+rVV10 with spin–orbit coupling": 1.28}}, {"transition": "(0/-1)", "from_the_vacuum_eV": {"HSE06": -4.89, "screened hybrid": -4.88, "r²SCAN+rVV10": -4.87, "rev-vdW-DF2": -4.89, "r²SCAN+rVV10 with spin–orbit coupling": -4.81}, "above_the_valence_band_eV": {"HSE06": 0.7, "screened hybrid": 0.96, "r²SCAN+rVV10": 0.54, "rev-vdW-DF2": 0.53, "r²SCAN+rVV10 with spin–orbit coupling": 0.45}, "below_the_conduction_band_eV": {"HSE06": 0.79, "screened hybrid": 0.99, "r²SCAN+rVV10": 0.58, "rev-vdW-DF2": 0.56, "r²SCAN+rVV10 with spin–orbit coupling": 0.51}}], "agreement_of_the_methods": "HSE06, r²SCAN+rVV10 and rev-vdW-DF2 agree on the sign of the formation energy from the elements, and span 0.22 eV, or 6% of the largest. HSE06, screened hybrid, r²SCAN+rVV10 and rev-vdW-DF2 agree on its charge at mid-gap, though a level lies close to there. From the vacuum, the 4 functionals' (+1/0) levels span 0.09 eV, or 6% of HSE06's gap. From the vacuum, the 4 functionals' (0/-1) levels span 0.02 eV, or 1% of HSE06's gap.", "states": [{"charge": 1, "method": "HSE06", "net_spin_μB": 0, "structure": "One B lies 0.98 Å inwards and 0.21 Å sideways from a site of Se, with 3 W at 2.10, 2.12 and 2.30 Å and 1 Se at 2.26 Å.", "Bader_charges_e": ["B -0.49"], "one_electron_levels_in_the_gap_eV": {"HSE06": ["0.45: empty, 65% on W, 26% on Se, 9% on B"], "r²SCAN+rVV10 with spin–orbit coupling": ["0.11 (×2): empty"]}, "charge_correction_eV": 0.68, "nearest_atoms": ["B 0.00 0.00 0.60", "W 1.82 0.78 -0.09", "W -1.88 0.73 -0.06", "Se -0.04 -0.21 -1.64", "W -0.07 -2.21 -0.04", "Se 1.68 2.71 1.58", "Se 1.66 -3.10 1.58", "Se -1.74 2.70 1.58", "Se -1.75 -3.12 1.59", "Se 3.41 -0.20 1.60", "Se -3.48 -0.22 1.61", "W -0.03 3.75 -0.01"], "next_states_found": [{"higher_by_eV": {"HSE06": 0.08}, "net_spin_μB": 2, "structure": "One B lies 1.00 Å inwards from a site of Se, with 3 W at 2.16 Å and 1 Se at 2.24 Å."}]}, {"charge": 0, "method": "HSE06", "net_spin_μB": 1, "structure": "One B lies 0.93 Å inwards and 0.11 Å sideways from a site of Se, with 3 W at 2.13 (×2) and 2.24 Å and 1 Se at 2.31 Å.", "largest_moments_μB": ["W 0.44", "W 0.18", "W 0.09", "B 0.06", "W 0.06"], "Bader_charges_e": ["B -0.47"], "one_electron_levels_in_the_gap_eV": {"HSE06": ["0.66: down, empty, 66% on W, 24% on Se, 10% on B"], "r²SCAN+rVV10 with spin–orbit coupling": ["0.22: empty"]}, "nearest_atoms": ["B 0.00 0.00 0.65", "W 1.79 0.88 -0.09", "W -1.81 0.87 -0.09", "W -0.01 -2.13 -0.07", "Se -0.01 -0.12 -1.67", "Se -1.71 2.80 1.58", "Se 1.69 -3.02 1.57", "Se 1.69 2.80 1.58", "Se -1.71 -3.03 1.58", "Se 3.40 -0.11 1.59", "Se -3.42 -0.11 1.59", "W -0.01 3.84 -0.03"]}, {"charge": -1, "method": "HSE06", "net_spin_μB": 0, "structure": "One B lies 0.87 Å inwards from a site of Se, with 3 W at 2.17 Å and 1 Se at 2.38 Å.", "Bader_charges_e": ["B -0.45"], "one_electron_levels_in_the_gap_eV": {"HSE06": ["0.14 (×2): filled, 68% on W, 25% on Se, 7% on B"], "r²SCAN+rVV10 with spin–orbit coupling": ["0.15 (×2): filled"]}, "charge_correction_eV": 0.68, "nearest_atoms": ["B 0.00 0.00 0.69", "W 0.00 -2.02 -0.10", "W 1.75 1.01 -0.10", "W -1.75 1.01 -0.10", "Se 0.00 0.00 -1.69", "Se -3.37 0.00 1.57", "Se -1.69 2.92 1.57", "Se 1.68 -2.92 1.57", "Se 3.37 0.00 1.57", "Se -1.69 -2.92 1.57", "Se 1.68 2.92 1.57"]}], "run_times": ["r²SCAN+rVV10 single point in our DFT code (48 atoms): 34 s on 4 vCPUs (Intel Xeon).", "r²SCAN+rVV10 rough relaxations of the search, up to eight in turn, in our DFT code, 15 runs (48 atoms): 113 to 2,063 s each on 4 vCPUs (AMD EPYC 9755).", "relaxations with a learned potential, and not DFT (48 atoms): 2 s on one shared H100.", "r²SCAN+rVV10 single point in our DFT code, 5 runs (108 atoms): 76 to 187 s each on 16 vCPUs (AMD EPYC 9755, Intel Xeon, Intel Xeon 6975P-C).", "r²SCAN+rVV10 relaxation in our DFT code, 7 runs (108 atoms): 173 to 385 s each on 16 vCPUs (AMD EPYC 9755).", "HSE06 single point in our DFT code (108 atoms): 291 s on 16 vCPUs (AMD EPYC 9755).", "HSE06 relaxation in our DFT code, 5 runs (108 atoms): 15 to 38 s each on one H100.", "HSE06 search for a lower electronic state in our DFT code, 3 runs (108 atoms): 45 to 91 s each on one H100.", "r²SCAN+rVV10 search for a lower electronic state in our DFT code, 3 runs (108 atoms): 464 to 1,186 s each on 16 vCPUs (AMD EPYC 9755).", "screened hybrid single point in our DFT code (108 atoms): 25 s on one H100.", "screened hybrid single point with a search for a lower electronic state in our DFT code, 3 runs (108 atoms): 50 to 131 s each on one H100.", "rev-vdW-DF2 single point in our DFT code (108 atoms): 64 s on 16 vCPUs (Intel Xeon).", "rev-vdW-DF2 relaxation with a search for a lower electronic state in our DFT code, 3 runs (108 atoms): 157 to 432 s each on 16 vCPUs (AMD EPYC 9755).", "r²SCAN+rVV10 spin–orbit single point in our DFT code (108 atoms): 15 s on one H100.", "r²SCAN+rVV10 spin–orbit single point with a search for a lower electronic state in our DFT code, 3 runs (108 atoms): 24 to 57 s each on one H100."]}